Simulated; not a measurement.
{"formula": "CaMg2Zn6", "space_group": "Immm", "property": "relaxed structure and formation energy", "method": {"name": "r²SCAN", "program": "dft", "known_error": "On alloys and other crystals with few anions or none in our tests, it missed measured formation enthalpies by 0.05 eV per atom and volumes by 1.5% on average. Its competing phases and elements may have used any of our builds. Put on one zero, their energies agreed within 0.13 meV per atom in nine of ten, but about one magnetic run in fifty ended in another state."}, "notes": ["A learned potential took the relaxation's first steps, and DFT finished it. No distortion of lower symmetry was looked for, except any that an order of spins or orbitals brings, so the crystal may be unstable against one.", "The hull is built from a list of measured and predicted phases of these elements, in the same method. Most of those were relaxed by a learned potential and then loosely by DFT, which in a few left the potential's cell as it was.", "The states at the Fermi level are averaged over about 0.1 eV.", "A label such as Zn1 counts that element's sites, in the structure's order.", "The formation energy is relative to fcc Ca, hcp Mg and hcp Zn.", "Our list of phases has no other structure of this formula, so none was compared."], "values": {"formation_energy_eV_per_atom": -0.126, "energy_above_hull_meV_per_atom": 106, "cohesive_energy_eV_per_atom": 1.72, "band_gap_eV": 0.0, "states_at_fermi_level_per_eV_per_atom": 0.33, "unenhanced_sommerfeld_coefficient_mJ_per_K2_per_mol_of_atoms": 0.77, "density_g_per_cm3": 4.84, "volume_Å3_per_atom": 18.35, "magnetic_order": "none", "dimensions_of_bonding": 3, "is_polar": false, "nearest_neighbours_Å": {"Zn–Zn": 2.54, "Mg–Zn": 2.75, "Ca–Zn": 3.0}, "neighbours": {"Ca": "12 Zn (4 at 3.00 and 8 at 3.17 Å) and 2 Ca at 3.36 Å", "Mg": "10 Zn (2 at 2.75, 4 at 2.80 and 4 at 2.96 Å) and 2 Mg at 3.36 Å", "Zn1": "3 Zn (1 at 2.54 and 2 at 2.57 Å), 4 Mg at 2.80 Å and 2 Ca at 3.00 Å", "Zn2": "4 Zn (1 at 2.57, 1 at 2.73 and 2 at 2.74 Å), 3 Mg (1 at 2.75 and 2 at 2.96 Å) and 2 Ca at 3.17 Å"}, "lowest_mixture_of_other_formulas": [{"formula": "CaMgZn5", "space_group": "Pnma", "share_of_atoms": 0.778, "formation_energy_eV_per_atom": -0.263, "structure_is_from": "Alexandria"}, {"formula": "MgZn2", "space_group": "P6_3/mmc", "share_of_atoms": 0.167, "formation_energy_eV_per_atom": -0.165, "structure_is_from": "the Materials Project"}, {"formula": "Mg", "share_of_atoms": 0.056}], "energy_above_that_mixture_meV_per_atom": 106}, "structure": {"cell": {"a": 3.365, "b": 7.5, "c": 13.091}, "sites": [["Ca", "2a", 0, 0, 0], ["Mg", "4j", 0.5, 0, 0.3592], ["Zn", "4h", 0, 0.1691, 0.5], ["Zn", "8l", 0, 0.3178, 0.3228]], "relaxed_in": "r²SCAN", "before_relaxation": {"source": "a calculated one from the Alexandria database", "space_group": "Immm", "cell": {"a": 3.467, "b": 7.485, "c": 13.265}, "sites": [["Ca", "2a", 0, 0, 0], ["Mg", "4j", 0.5, 0, 0.3613], ["Zn", "4h", 0, 0.1706, 0.5], ["Zn", "8l", 0, 0.3168, 0.322]]}}, "notes_on_the_results": {"notes": ["No lower state came from starting with parallel spins."]}, "run_times": {"relaxation_and_ground_state": ["The learned potential PET-MAD, first guess at the structure, which DFT may not use (9 atoms): 11 s on 4 vCPUs (AMD EPYC).", "r²SCAN single point, 5 runs (9 atoms): from 12 s (225 k-points, light settings) to 26 s (540 k-points) on 4 vCPUs (Intel Xeon), summing to 1.7 min.", "r²SCAN relaxation, 2 runs (9 atoms): 13 s (225 k-points, 6 steps) and 23 s (540 k-points, 8 steps) on 16 vCPUs (Intel Xeon).", "r²SCAN single point with band energies (9 atoms, 288 k-points, bands at 249 k-points): 11 s on 16 vCPUs (Intel Xeon).", "Together these used 20 vCPU-minutes."]}}